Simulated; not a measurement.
{"molecule": "Ti(OMe)4(OH2)", "what": "The cross section and rate for the ionisation of aquatetramethoxotitanium by electrons, with its polarisability, in the gas", "formula": "C4H14O5Ti", "ligands": {"OMe": "methoxo", "OH2": "aqua"}, "about": "Each species is calculated as one molecule in vacuum, in its lowest form found. Molecules are chosen to fill series, and some have never been made.", "series": ["The ions of M(OMe)4(OH2), in the gas", "The ions of Ti(OH2)X4, in the gas", "The ions of Ti(OMe)4L (L neutral), in the gas"], "method": {"structure": "The lowest form found of the neutral, a singlet, from starts that the learned potential OrbMol-v2 proposed. It was relaxed in ωB97X-D3(BJ), in PySCF.", "cross_section": "The binary-encounter-Bethe (BEB) model of Kim and Rudd (Phys. Rev. A 50, 3954), a formula with no fitted constant, on the binding and kinetic energies of Hartree–Fock orbitals from PySCF 2.15.1. Those are in def2-TZVP. The level with the largest share (92%) of the orbital that ωB97X-D3(BJ)'s ion lacks is moved to ωB97M-V's vertical ionisation energy, as is any that lies above that, and the others keep Hartree–Fock's energies, which are often too deep. The rates depend strongly on those levels, so they're rougher than the peak. It's the total over all the ions that a collision gives, but leaves out excitation followed by autoionisation. Orbitals of like energies are listed together. Atoms beyond Ne have that basis uncontracted, and SBKJC core potentials, after Huo and Kim (Chem. Phys. Lett. 319, 576). Ionisation from those cores is left out.", "on_G₀W₀'s_levels": "The same sum, on ωB97X-D3(BJ)'s orbitals in that basis, with their binding energies from PySCF's G₀W₀ (density-fitted, by analytic continuation), and with no level moved. Each estimates a band of the photoelectron spectrum, without spin–orbit coupling, though beyond about 20 eV a real band often breaks up into satellites. Levels that DFT puts deeper than 40 eV only keep DFT's energies, and are marked so. A level's make-up is Löwdin's, in the free atoms' orbitals.", "dipole_and_polarisability": "ωB97M-V without its VV10 term, in PySCF, with all electrons in x2c-TZVPPall and diffuse functions. The polarisability is the electronic part alone, from the dipole in small static fields."}, "checks_against_measurements": ["On 1 measured peak cross section of a transition metal's compound, BEB on Hartree–Fock's levels is off by 0.30 Å² (2.0%), but that is too few to judge. BEB on G₀W₀'s levels is off by 9.7%.", "The rates, and the cross sections away from the peak, aren't checked.", "On 23 measured first photoelectron bands of transition metals' compounds (mostly closed shells), G₀W₀ is off by a mean of 0.25 eV (2.6%) and at most 0.7 eV, which passes the limit of 5% that was set beforehand. Their deeper levels aren't checked.", "On 16 measured polarisabilities (of hydrides, halides, three metallocenes and OsO4), ωB97M-V is off by a mean of 0.31 Å³ (3.6%), which passes the limit of 6% that was set beforehand, as do its trends. It had no case like this one, so this counts as unchecked."], "vertical_ionisation_energy_eV": {"ωB97M-V": 9.55, "PBE0-D3(BJ)": 9.0, "r²SCAN-D4": 8.6, "B2GP-PLYP-D3(BJ)": 9.44}, "Hartree–Fock_orbitals_[binding_eV,kinetic_eV,electrons]": [[11.3, 55.0, 2, "moved to the ionisation energy"], [11.8, 54.9, 4], [12.0, 50.8, 4], [12.5, 49.9, 6], [14.7, 59.1, 2], [15.9, 43.4, 4], [16.2, 49.8, 2], [16.3, 34.1, 2], [16.6, 41.1, 6], [16.7, 47.1, 4], [17.1, 37.8, 2], [17.1, 43.9, 4], [17.4, 45.0, 2], [20.2, 48.4, 2], [24.4, 43.6, 8], [35.5, 72.0, 8], [37.6, 70.9, 2], [52.8, 66.1, 6], [83.2, 37.7, 2], [306.6, 436.0, 8], [559.0, 794.4, 10]], "BEB_cross_section_Å²": {"10 eV": 0.0454, "12 eV": 0.29, "15 eV": 1.84, "20 eV": 5.84, "30 eV": 13.0, "50 eV": 19.8, "70 eV": 21.9, "100 eV": 22.2, "200 eV": 18.7, "500 eV": 11.4, "1000 eV": 7.06}, "its_peak": {"eV": 88, "Å²": 22.3}, "BEB_rate_coefficient_for_Maxwellian_electrons_m³_per_s": {"kT = 2 eV": {"value": 2.9e-16, "with_the_methods'_highest_and_lowest_ionisation_energies": [2.9e-16, 3.9e-16]}, "kT = 3 eV": {"value": 2.8e-15, "with_the_methods'_highest_and_lowest_ionisation_energies": [2.8e-15, 3.2e-15]}, "kT = 5 eV": {"value": 2.1e-14, "with_the_methods'_highest_and_lowest_ionisation_energies": [2.1e-14, 2.3e-14]}, "kT = 10 eV": {"value": 1.3e-13, "with_the_methods'_highest_and_lowest_ionisation_energies": [1.3e-13, 1.3e-13]}}, "on_G₀W₀'s_levels": {"G₀W₀_levels_[binding_eV,kinetic_eV,electrons,make-up]": [[9.8, 58.9, 2, "78% O 2p"], [10.2, 59.1, 4, "76% O 2p"], [10.4, 56.4, 2, "70% O 2p"], [10.8, 54.4, 4, "62% O 2p"], [11.1, 55.1, 4, "52% O 2p"], [12.9, 60.4, 2, "82% O 2p"], [14.5, 52.6, 2, "60% O 2p"], [14.7, 45.3, 6, "42% O 2p, 34% C 2p"], [15.0, 32.2, 2, "51% C 2p, 26% H 1s"], [15.1, 39.7, 6, "40% C 2p, 33% O 2p"], [15.2, 48.9, 4, "44% O 2p, 30% C 2p"], [15.5, 34.8, 2, "44% C 2p, 28% O 2p"], [15.6, 41.6, 4, "41% O 2p, 33% C 2p"], [18.9, 49.2, 2, "68% O 2p, 28% H 1s"], [21.6, 45.8, 8, "36% C 2s, 32% H 1s"], [29.8, 72.0, 8, "65% O 2s"], [32.5, 71.2, 2, "69% O 2s, 25% H 1s"], [45.0, 64.9, 6, "96% Ti 3p", "DFT's"], [70.2, 37.0, 2, "96% Ti 3s", "DFT's"], [280.5, 435.6, 8, "99% C 1s", "DFT's"], [522.6, 793.8, 10, "100% O 1s", "DFT's"]], "BEB_cross_section_Å²": {"10 eV": 0.0199, "12 eV": 0.997, "15 eV": 3.12, "20 eV": 8.61, "30 eV": 16.7, "50 eV": 24.1, "70 eV": 26.2, "100 eV": 26.1, "200 eV": 21.6, "500 eV": 13.1, "1000 eV": 8.06}, "its_peak": {"eV": 83, "Å²": 26.4}, "BEB_rate_coefficient_for_Maxwellian_electrons_m³_per_s": {"kT = 2 eV": 5.4e-16, "kT = 3 eV": 4.6e-15, "kT = 5 eV": 3.1e-14, "kT = 10 eV": 1.7e-13}, "agreement": "Its first level, at 9.78 eV, is 2% above ωB97M-V's vertical ionisation energy. Its peak is 18% above that on Hartree–Fock's levels, and its rate at kT = 3 eV is 66% above theirs."}, "in_ωB97M-V": {"dipole_moment_D": 0.31, "mean_polarisability_Å³": 17.6}, "atoms_in_ωB97X-D3(BJ)_Å": "Ti 0.000 0.000 0.000; C 1.559 1.050 2.411; O 0.873 1.022 1.188; H 1.035 1.711 3.124; H 1.623 0.039 2.846; H 2.581 1.439 2.262; C -2.950 -0.253 0.129; O -1.651 -0.648 0.497; H -3.454 0.247 0.976; H -2.931 0.444 -0.728; H -3.548 -1.137 -0.154; C -0.274 2.612 -1.387; O -0.444 1.226 -1.229; H 0.280 2.821 -2.319; H -1.257 3.110 -1.449; H 0.288 3.035 -0.535; C 1.428 -1.129 -2.339; O 0.998 -1.183 -1.000; H 1.209 -2.086 -2.844; H 0.921 -0.318 -2.891; H 2.518 -0.956 -2.386; O 0.485 -1.805 1.500; H -0.447 -2.070 1.533; H 0.879 -2.332 0.786", "run_times": ["ωB97X-D3(BJ) relaxations of a neutral species, with its vibrations, and its single points in four functionals and with spin–orbit coupling, and its ions at that structure, its Hartree–Fock orbitals and its dipole in small fields, in PySCF (24 atoms): 1,166 s on 16 vCPUs (AMD EPYC).", "ωB97X-D3(BJ) single points of a neutral and its cation, with the neutral's Hartree–Fock orbitals and G0W0 levels, in PySCF (24 atoms): 362 s on 16 vCPUs (Intel Xeon)."]}